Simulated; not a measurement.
{"formula": "Cs2InSb", "space_group": "Amm2", "property": "spin–orbit splittings at the band edges", "method": {"name": "r²SCAN with spin–orbit coupling", "program": "dft", "known_error": "In our tests on 11 semiconductors with no atom heavier than tellurium, r²SCAN's split-off energies were typically 5% under the measured ones (in Carrier and Wei, arXiv:cond-mat/0403409), while its gaps are usually too narrow, and its spin splittings have had only one test against measurement (Sakano et al., arXiv:1205.3005)."}, "notes": ["The bands, and so the gap, were made self-consistent with spin–orbit coupling, with no atom moved.", "Coordinates of k are in the reciprocal axes of the conventional cell."], "caution": "The crystal's structure or ground state is in some doubt; see the notes after the results.", "structure": {"cell": {"a": 4.6, "b": 5.828, "c": 14.31}, "sites": [["Cs", "2a", 0, 0, 0], ["Cs", "2b", 0.5, 0, 0.3003], ["In", "2a", 0, 0, 0.7075], ["Sb", "2b", 0.5, 0, 0.5843]], "relaxed_in": "r²SCAN+rVV10", "starting_structure": "a calculated one from the Alexandria database"}, "values": {"r²SCAN_gap_without_the_coupling_eV": 0.39, "r²SCAN_gap_with_the_coupling_eV": 0.3, "valence_top_at": "near k = (0.04, 0.5, 0)", "conduction_bottom_at": "near k = (0, 0.53, 0)", "valence_spin_splitting_meV": 130, "conduction_spin_splitting_meV": 62}, "ground_state": {"method": "r²SCAN+rVV10", "program": "dft", "energy_above_hull_meV_per_atom": 86, "magnetic_order": "none"}, "notes_on_the_results": {"notes": ["Without the coupling, neither edge is a threefold level that lies clear of the other bands, so no split-off energy is given.", "Spins at the valence edge: the band's two branches lie 126 meV apart. The edge is a valley away from the k-points at which time reversal makes them meet, so it has no linear coefficient. Of such points the band comes nearest to the edge at the zone-boundary point k = (0, 0.5, 0.5), 154 meV lower, near which its branches part by 2αk, with α of 0.57 eV Å along [1 0 0], 0.36 along [0 2 1], and next to nothing at right angles to both.", "Spins at the conduction edge: the band's two branches lie 62 meV apart, with their spins along [1 0 0]. The edge is a valley away from the k-points at which time reversal makes them meet, so it has no linear coefficient. Of such points the band comes nearest to the edge at the zone-boundary point k = (0.5, 0.5, 0.5), 42 meV higher, near which its branches part by 2αk, with α of 0.11 eV Å roughly across [0 3 1] and next to nothing along it.", "The remaining notes are on the crystal's structure and ground state.", "In r²SCAN+rVV10, a gap as narrow as this crystal's is often half the real one, or less."]}, "run_times": {"this_property": ["r²SCAN single point, 2 runs (4 atoms): 11 s (48 k-points) and 14 s (200 k-points) on 4 vCPUs (Intel Xeon).", "r²SCAN single point with band energies, 3 runs (4 atoms, 144 k-points): from 19 s (bands at 30 k-points) to 36 s (bands at 129 k-points) on 4 vCPUs (Intel Xeon), summing to 78 s.", "r²SCAN+SOC single point with band energies (4 atoms, 80 k-points, with a search for the band edges over many further k-points): 17 s on 16 vCPUs (Intel Xeon).", "Together these used 11 vCPU-minutes."]}}